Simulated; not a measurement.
{"formula": "K2PbUCl8", "space_group": "P2/m", "property": "magnetic ground state among collinear orders", "method": {"name": "r²SCAN+U (U = 1 eV on uranium)", "program": "dft", "known_error": "On oxides and halides of Ce and uranium we have tested it on only two measured magnets, which are too few to give its error."}, "notes": ["The moments are spins alone, and a site's is that within a sphere whose radius is about 0.4 of its atom's shortest bond.", "The values with spin–orbit coupling rest on a further run, with no atom moved and the spins started along c. All the others leave it out. A small change in an actinide's spin doesn't show that the coupling matters little.", "The moments on uranium are the spins alone, without the orbital moment, which opposes the spin and is usually as large or larger. The real moments on uranium, and their order, may be quite different, or they may vanish.", "In our tests on UO₂, CeO₂ and CeF₃, the gap in r²SCAN+U was about 1 to 3 eV too narrow (against the measured gaps in Chen and Kaltsoyannis, J. Phys. Chem. C 126, 11426, 2022; Lukens et al., Chemical Science, 2023; and Itoh et al., Journal of Luminescence, 2009)."], "caution": "Some of these results are doubtful; see the notes after them.", "values": {"magnetic_order": "ferromagnetic", "kind_of_order_is_decided_in_this_method": false, "net_moment_μB_per_formula_unit": 2.0, "magnetisation_T": 0.056, "site_moments_μB": {"U": 1.86}, "with_spin_orbit": {"sizes_of_spin_moments_μB": {"U": 1.74}, "net_spin_moment_μB_per_formula_unit": 1.89}, "without_it_on_the_same_k_points": {"sizes_of_spin_moments_μB": {"U": 1.86}, "net_spin_moment_μB_per_formula_unit": 2.0}, "list_of_orders": [{"order": "parallel spins", "energy_meV_per_magnetic_atom": 0}, {"order": "spins opposed in none of the U–U pairs at 6.51 Å, all at 7.23 Å and none at 8.81 Å", "energy_meV_per_magnetic_atom": 0.1}, {"order": "spins opposed in all of the U–U pairs at 6.51 Å, none at 7.23 Å and none at 8.81 Å", "energy_meV_per_magnetic_atom": 0.1}, {"order": "spins opposed in none of the U–U pairs at 6.51 Å, none at 7.23 Å and all at 8.81 Å", "energy_meV_per_magnetic_atom": 0.1}]}, "structure": {"cell": {"a": 6.51, "b": 8.806, "c": 7.233, "beta": 91.72}, "sites": [["K", "2i", 0, 0.2481, 0], ["Pb", "1g", 0.5, 0, 0.5], ["U", "1h", 0.5, 0.5, 0.5], ["Cl", "2m", 0.2422, 0, 0.1899], ["Cl", "2n", 0.2669, 0.5, 0.1958], ["Cl", "4o", 0.2761, 0.2782, 0.6373]], "relaxed_in": "r²SCAN+U (U = 1 eV on uranium)", "starting_structure": "a calculated one from the Alexandria database"}, "ground_state": {"method": "r²SCAN+U", "program": "dft", "energy_above_hull_meV_per_atom": 62}, "notes_on_the_results": {"notes": ["By their coarse meshes of k-points, the list's energies can be several meV off.", "The lowest orders that were compared lie within 1 meV per magnetic atom of each other, so in this method the crystal would order only below about 10 K, if at all, unless other pairs of spins couple more strongly.", "The magnetic order is undecided, since the lowest states are too close to rank with confidence. One of them has opposed spins and no net moment, and the values are for another.", "This is the lowest state found from nine collinear starts. The list's distances and energies, per U, are from rougher runs with fewer k-points, on the structure relaxed from parallel spins. With the full k-points, and relaxed only where that promised a gain, the best other state lies within 0.1 meV per U of it. In the rougher runs, an opposed order at +0.1 meV per U has a gap in r²SCAN+U that is 0.08 eV wider than parallel spins'. The list leaves out further states, from +0.1 up.", "The electrons with a U may settle in several states, and this is the lowest that a search found in this cell."]}}